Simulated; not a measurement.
{"material": "amorphous In₀.₆Nb₀.₄O₁.₉ on 4H-SiC", "family": "amorphous insulators on GaN and silicon carbide", "design": {"channel": "4H-SiC", "host": "In", "guest": "Nb", "share": 0.4, "nitrogen": 0}, "what": "one periodic stack of amorphous In₀.₆Nb₀.₄O₁.₉ and 4H-SiC(0001), with two interfaces", "formula": "In20Nb14C120H24O77Si120", "method": "Quenched from the melt with the learned potential PET-MAD, and partly relaxed in r²SCAN with the channel's inner planes held. The barriers use this stack's line-up, HSE06 edges for the channel, and dielectric-dependent PBE0 edges for the vibrating glass. The channel is two mirrored halves, whose backs are capped with hydrogen and face each other across a gap.", "check_against_measurements": {"summary": "Barriers for holes were compared with 18 photoemission values from three groups, mostly of simple oxides on GaN. A change of insulator within one group's values was 0.63 eV off, against 1.03 eV for predicting no change, but among the metal oxides alone it was hardly better than predicting no change. Barriers for electrons failed the same check (1.6 eV off, no better than no change), and oxynitrides, the interface's own dipole and the other properties are unchecked.", "properties": {"barrier for holes": {"bar": "missed, with an error in a change of 0.63 eV, where 0.5 was allowed and predicting no change gives 1.03", "least_change_taken_as_resolved": "0.65 eV"}}, "failed": {"barrier for electrons": "an error in a change of 1.63 eV, against a bar of 0.50 and 1.60 for predicting no change"}}, "known_limit": "Against 12 measured cases on GaN and SiC, ten of this method's conduction edges were within about 0.8 eV, as often high as low. MgO's was about 3 eV too low, and that of an oxide of Al and Ti 1.5 eV too high. So a change in the barrier for electrons between insulators was no better than predicting none.", "caveats": ["By our own rule, a cell is partly crystallised if its cations' strongest Bragg peak is over half a perfect crystal's. Glassy ones have 0.15 to 0.4 of it, and some lie between.", "The hybrid's gaps of these glasses can miss those of real films by about 2 eV either way. Silica's is 9.9 eV against a measured 8.9 (Afanas'ev and Stesmans, 2000), and MgO's barriers on GaN are 2.3 eV for holes and 0.1 for electrons, against a measured 1.2 and 2.8 (Supardan and colleagues, 2019)."], "quench_ps": 13.8, "partly_crystallised": false, "strongest_bragg_peak_of_the_cations": 0.315, "barriers_ev": {"electrons": -1.228, "holes": 2.42}, "r2scan_gap_at_one_k_point_ev": 0.194, "largest_force_left_ev_angstrom": 0.374, "structure_from_learned_potential": {"lattice_angstrom": [[9.228, 5.328, 0.0], [-9.228, 5.328, 0.0], [0.0, 0.0, 45.108]], "sites_fractional": [["Si", 0.0008, 0.502, 0.6065], ["Si", 0.1695, 0.8376, 0.6097], ["Si", 0.0028, 0.0037, 0.6077], ["Si", 0.1664, 0.336, 0.6069], ["Si", 0.332, 0.669, 0.6076], ["Si", 0.3329, 0.1715, 0.6076], ["Si", 0.4995, 0.5028, 0.6079], ["Si", 0.6687, 0.8372, 0.6078], ["Si", 0.5006, 0.0058, 0.6099], ["Si", 0.6685, 0.3378, 0.6086], ["Si", 0.8339, 0.6683, 0.6096], ["Si", 0.8335, 0.1685, 0.6078], ["C", 0.1673, 0.6699, 0.5934], ["C", 0.3355, 0.0048, 0.5944], ["C", 0.1678, 0.1705, 0.5928], ["C", 0.3337, 0.5031, 0.5931], ["C", 0.5003, 0.8377, 0.5947], ["C", 0.5018, 0.3371, 0.5938], ["C", 0.6668, 0.6692, 0.594], ["C", 0.834, 0.0024, 0.5934], ["C", 0.6665, 0.1695, 0.5944], ["C", 0.8337, 0.502, 0.5937], ["C", 0.0013, 0.8347, 0.5945], ["C", 0.9994, 0.334, 0.593], ["Si", 0.1667, 0.6675, 0.552], ["Si", 0.3337, 0.0007, 0.5525], ["Si", 0.1668, 0.1672, 0.5517], ["Si", 0.3335, 0.5006, 0.5518], ["Si", 0.4999, 0.8343, 0.5525], ["Si", 0.5004, 0.334, 0.5522], ["Si", 0.6668, 0.6671, 0.5523], ["Si", 0.8333, 0.0002, 0.552], ["Si", 0.6662, 0.1669, 0.5524], ["Si", 0.8332, 0.5004, 0.5521], ["Si", 0.0002, 0.8332, 0.5527], ["Si", 0.9997, 0.333, 0.5517], ["C", 0.1667, 0.5, 0.5379], ["C", 0.3333, 0.8333, 0.5379], ["C", 0.1667, 1.0, 0.5379], ["C", 0.3333, 0.3333, 0.5379], ["C", 0.5, 0.6667, 0.5379], ["C", 0.5, 0.1667, 0.5379], ["C", 0.6667, 0.5, 0.5379], ["C", 0.8333, 0.8333, 0.5379], ["C", 0.6667, 1.0, 0.5379], ["C", 0.8333, 0.3333, 0.5379], ["C", 0.0, 0.6667, 0.5379], ["C", 0.0, 0.1667, 0.5379], ["Si", 0.1667, 0.5, 0.4959], ["Si", 0.3333, 0.8333, 0.4959], ["Si", 0.1667, 1.0, 0.4959], ["Si", 0.3333, 0.3333, 0.4959], ["Si", 0.5, 0.6667, 0.4959], ["Si", 0.5, 0.1667, 0.4959], ["Si", 0.6667, 0.5, 0.4959], ["Si", 0.8333, 0.8333, 0.4959], ["Si", 0.6667, 1.0, 0.4959], ["Si", 0.8333, 0.3333, 0.4959], ["Si", 0.0, 0.6667, 0.4959], ["Si", 0.0, 0.1667, 0.4959], ["C", 0.1667, 0.6667, 0.4819], ["C", 0.3333, 0.0, 0.4819], ["C", 0.1667, 0.1667, 0.4819], ["C", 0.3333, 0.5, 0.4819], ["C", 0.5, 0.8333, 0.4819], ["C", 0.5, 0.3333, 0.4819], ["C", 0.6667, 0.6667, 0.4819], ["C", 0.8333, 0.0, 0.4819], ["C", 0.6667, 0.1667, 0.4819], ["C", 0.8333, 0.5, 0.4819], ["C", 0.0, 0.8333, 0.4819], ["C", 0.0, 0.3333, 0.4819], ["Si", 0.1667, 0.6667, 0.4401], ["Si", 0.3333, 0.0, 0.4401], ["Si", 0.1667, 0.1667, 0.4401], ["Si", 0.3333, 0.5, 0.4401], ["Si", 0.5, 0.8333, 0.4401], ["Si", 0.5, 0.3333, 0.4401], ["Si", 0.6667, 0.6667, 0.4401], ["Si", 0.8333, 0.0, 0.4401], ["Si", 0.6667, 0.1667, 0.4401], ["Si", 0.8333, 0.5, 0.4401], ["Si", 0.0, 0.8333, 0.4401], ["Si", 0.0, 0.3333, 0.4401], ["C", 1.0, 0.5, 0.4262], ["C", 0.1667, 0.8333, 0.4262], ["C", 0.0, 0.0, 0.4262], ["C", 0.1667, 0.3333, 0.4262], ["C", 0.3333, 0.6667, 0.4262], ["C", 0.3333, 0.1667, 0.4262], ["C", 0.5, 0.5, 0.4262], ["C", 0.6667, 0.8333, 0.4262], ["C", 0.5, 1.0, 0.4262], ["C", 0.6667, 0.3333, 0.4262], ["C", 0.8333, 0.6667, 0.4262], ["C", 0.8333, 0.1667, 0.4262], ["Si", 1.0, 0.5, 0.3842], ["Si", 0.1667, 0.8333, 0.3842], ["Si", 0.0, 0.0, 0.3842], ["Si", 0.1667, 0.3333, 0.3842], ["Si", 0.3333, 0.6667, 0.3842], ["Si", 0.3333, 0.1667, 0.3842], ["Si", 0.5, 0.5, 0.3842], ["Si", 0.6667, 0.8333, 0.3842], ["Si", 0.5, 1.0, 0.3842], ["Si", 0.6667, 0.3333, 0.3842], ["Si", 0.8333, 0.6667, 0.3842], ["Si", 0.8333, 0.1667, 0.3842], ["C", 0.1667, 0.6667, 0.3703], ["C", 0.3333, 0.0, 0.3703], ["C", 0.1667, 0.1667, 0.3703], ["C", 0.3333, 0.5, 0.3703], ["C", 0.5, 0.8333, 0.3703], ["C", 0.5, 0.3333, 0.3703], ["C", 0.6667, 0.6667, 0.3703], ["C", 0.8333, 0.0, 0.3703], ["C", 0.6667, 0.1667, 0.3703], ["C", 0.8333, 0.5, 0.3703], ["C", 0.0, 0.8333, 0.3703], ["C", 0.0, 0.3333, 0.3703], ["H", 0.1667, 0.6667, 0.3465], ["H", 0.3333, 0.0, 0.3465], ["H", 0.1667, 0.1667, 0.3465], ["H", 0.3333, 0.5, 0.3465], ["H", 0.5, 0.8333, 0.3465], ["H", 0.5, 0.3333, 0.3465], ["H", 0.6667, 0.6667, 0.3465], ["H", 0.8333, 0.0, 0.3465], ["H", 0.6667, 0.1667, 0.3465], ["H", 0.8333, 0.5, 0.3465], ["H", 0.0, 0.8333, 0.3465], ["H", 0.0, 0.3333, 0.3465], ["Si", 0.0001, 0.5016, 0.9987], ["Si", 0.1653, 0.8324, 0.9993], ["Si", 0.9997, 0.0015, 0.0002], ["Si", 0.1702, 0.3382, 0.999], ["Si", 0.3325, 0.6686, 0.9996], ["Si", 0.3337, 0.1675, 0.9984], ["Si", 0.4996, 0.5043, 0.0003], ["Si", 0.671, 0.8382, 0.9992], ["Si", 0.5002, 0.0018, 0.9984], ["Si", 0.6674, 0.332, 0.0017], ["Si", 0.8314, 0.6665, 0.0], ["Si", 0.833, 0.1664, 0.0001], ["C", 0.1661, 0.6674, 0.0138], ["C", 0.3322, 0.0006, 0.0131], ["C", 0.1679, 0.1688, 0.0131], ["C", 0.3333, 0.5033, 0.0145], ["C", 0.5008, 0.835, 0.0128], ["C", 0.4993, 0.3345, 0.0134], ["C", 0.6675, 0.6693, 0.0139], ["C", 0.8355, 0.0022, 0.0147], ["C", 0.6664, 0.1655, 0.0146], ["C", 0.8339, 0.5011, 0.014], ["C", 0.9992, 0.8339, 0.0136], ["C", 0.001, 0.3353, 0.013], ["Si", 0.1666, 0.6667, 0.0555], ["Si", 0.3331, 0.0001, 0.0551], ["Si", 0.167, 0.1671, 0.0552], ["Si", 0.3331, 0.5007, 0.0558], ["Si", 0.5001, 0.8337, 0.055], ["Si", 0.4993, 0.3332, 0.0555], ["Si", 0.6668, 0.6674, 0.0556], ["Si", 0.8337, 0.0003, 0.0559], ["Si", 0.6665, 0.1659, 0.0558], ["Si", 0.8338, 0.5003, 0.0557], ["Si", 0.9999, 0.8335, 0.0555], ["Si", 0.0003, 0.3339, 0.0551], ["C", 0.1667, 0.5, 0.0697], ["C", 0.3333, 0.8333, 0.0697], ["C", 0.1667, 1.0, 0.0697], ["C", 0.3333, 0.3333, 0.0697], ["C", 0.5, 0.6667, 0.0697], ["C", 0.5, 0.1667, 0.0697], ["C", 0.6667, 0.5, 0.0697], ["C", 0.8333, 0.8333, 0.0697], ["C", 0.6667, 1.0, 0.0697], ["C", 0.8333, 0.3333, 0.0697], ["C", 0.0, 0.6667, 0.0697], ["C", 0.0, 0.1667, 0.0697], ["Si", 0.1667, 0.5, 0.1116], ["Si", 0.3333, 0.8333, 0.1116], ["Si", 0.1667, 1.0, 0.1116], ["Si", 0.3333, 0.3333, 0.1116], ["Si", 0.5, 0.6667, 0.1116], ["Si", 0.5, 0.1667, 0.1116], ["Si", 0.6667, 0.5, 0.1116], ["Si", 0.8333, 0.8333, 0.1116], ["Si", 0.6667, 1.0, 0.1116], ["Si", 0.8333, 0.3333, 0.1116], ["Si", 0.0, 0.6667, 0.1116], ["Si", 0.0, 0.1667, 0.1116], ["C", 0.1667, 0.6667, 0.1256], ["C", 0.3333, 0.0, 0.1256], ["C", 0.1667, 0.1667, 0.1256], ["C", 0.3333, 0.5, 0.1256], ["C", 0.5, 0.8333, 0.1256], ["C", 0.5, 0.3333, 0.1256], ["C", 0.6667, 0.6667, 0.1256], ["C", 0.8333, 0.0, 0.1256], ["C", 0.6667, 0.1667, 0.1256], ["C", 0.8333, 0.5, 0.1256], ["C", 0.0, 0.8333, 0.1256], ["C", 0.0, 0.3333, 0.1256], ["Si", 0.1667, 0.6667, 0.1675], ["Si", 0.3333, 0.0, 0.1675], ["Si", 0.1667, 0.1667, 0.1675], ["Si", 0.3333, 0.5, 0.1675], ["Si", 0.5, 0.8333, 0.1675], ["Si", 0.5, 0.3333, 0.1675], ["Si", 0.6667, 0.6667, 0.1675], ["Si", 0.8333, 0.0, 0.1675], ["Si", 0.6667, 0.1667, 0.1675], ["Si", 0.8333, 0.5, 0.1675], ["Si", 0.0, 0.8333, 0.1675], ["Si", 0.0, 0.3333, 0.1675], ["C", 1.0, 0.5, 0.1813], ["C", 0.1667, 0.8333, 0.1813], ["C", 0.0, 0.0, 0.1813], ["C", 0.1667, 0.3333, 0.1813], ["C", 0.3333, 0.6667, 0.1813], ["C", 0.3333, 0.1667, 0.1813], ["C", 0.5, 0.5, 0.1813], ["C", 0.6667, 0.8333, 0.1813], ["C", 0.5, 1.0, 0.1813], ["C", 0.6667, 0.3333, 0.1813], ["C", 0.8333, 0.6667, 0.1813], ["C", 0.8333, 0.1667, 0.1813], ["Si", 1.0, 0.5, 0.2233], ["Si", 0.1667, 0.8333, 0.2233], ["Si", 0.0, 0.0, 0.2233], ["Si", 0.1667, 0.3333, 0.2233], ["Si", 0.3333, 0.6667, 0.2233], ["Si", 0.3333, 0.1667, 0.2233], ["Si", 0.5, 0.5, 0.2233], ["Si", 0.6667, 0.8333, 0.2233], ["Si", 0.5, 1.0, 0.2233], ["Si", 0.6667, 0.3333, 0.2233], ["Si", 0.8333, 0.6667, 0.2233], ["Si", 0.8333, 0.1667, 0.2233], ["C", 0.1667, 0.6667, 0.2373], ["C", 0.3333, 0.0, 0.2373], ["C", 0.1667, 0.1667, 0.2373], ["C", 0.3333, 0.5, 0.2373], ["C", 0.5, 0.8333, 0.2373], ["C", 0.5, 0.3333, 0.2373], ["C", 0.6667, 0.6667, 0.2373], ["C", 0.8333, 0.0, 0.2373], ["C", 0.6667, 0.1667, 0.2373], ["C", 0.8333, 0.5, 0.2373], ["C", 0.0, 0.8333, 0.2373], ["C", 0.0, 0.3333, 0.2373], ["H", 0.1667, 0.6667, 0.261], ["H", 0.3333, 0.0, 0.261], ["H", 0.1667, 0.1667, 0.261], ["H", 0.3333, 0.5, 0.261], ["H", 0.5, 0.8333, 0.261], ["H", 0.5, 0.3333, 0.261], ["H", 0.6667, 0.6667, 0.261], ["H", 0.8333, 0.0, 0.261], ["H", 0.6667, 0.1667, 0.261], ["H", 0.8333, 0.5, 0.261], ["H", 0.0, 0.8333, 0.261], ["H", 0.0, 0.3333, 0.261], ["O", 0.6139, 0.3992, 0.8371], ["O", 0.7533, 0.2188, 0.7537], ["O", 0.8119, 0.8405, 0.9104], ["O", 0.7754, 0.0912, 0.7014], ["In", 0.1703, 0.1855, 0.9344], ["O", 0.8283, 0.6619, 0.9636], ["In", 0.0102, 0.5043, 0.7994], ["Nb", 0.6843, 0.8505, 0.7997], ["O", 0.4918, 0.4996, 0.6442], ["O", 0.3084, 0.4872, 0.6885], ["O", 0.474, 0.8208, 0.7013], ["In", 0.6779, 0.1852, 0.6739], ["O", 0.0609, 0.0771, 0.8135], ["O", 0.0108, 0.018, 0.6428], ["O", 0.5213, 0.0402, 0.8326], ["Nb", 0.0414, 0.2376, 0.8093], ["In", 0.8071, 0.4848, 0.9367], ["O", 0.3048, 0.1781, 0.8636], ["O", 0.3707, 0.7731, 0.8535], ["Nb", 0.7614, 0.4235, 0.7447], ["O", 0.1988, 0.3785, 0.8291], ["In", 0.3554, 0.6244, 0.7434], ["O", 0.5617, 0.6052, 0.8081], ["O", 0.3194, 0.6627, 0.963], ["O", 0.2666, 0.8261, 0.9068], ["O", 0.079, 0.3559, 0.7751], ["In", 0.9777, 0.8284, 0.9348], ["O", 0.6261, 0.3644, 0.9103], ["O", 0.263, 0.7889, 0.7486], ["O", 0.2736, 0.1247, 0.7504], ["In", 0.4934, 0.3657, 0.8757], ["O", 0.692, 0.8588, 0.9638], ["O", 0.6725, 0.8622, 0.8514], ["O", 0.1946, 0.8838, 0.8445], ["Nb", 0.087, 0.0356, 0.7281], ["O", 0.8262, 0.6588, 0.6447], ["O", 0.7919, 0.0499, 0.8027], ["O", 0.3301, 0.189, 0.6434], ["O", 0.7002, 0.5558, 0.762], ["In", 0.5029, 0.6845, 0.6722], ["O", 0.0099, 0.4949, 0.6423], ["O", 0.6707, 0.325, 0.9658], ["O", 0.5244, 0.6839, 0.9138], ["O", 0.3469, 0.3651, 0.913], ["O", 0.9954, 0.1044, 0.7523], ["In", 0.6153, 0.9839, 0.7334], ["In", 0.9495, 0.2584, 0.7365], ["O", 0.4569, 0.0828, 0.8925], ["In", 0.0644, 0.7114, 0.7262], ["O", 0.49, 0.5576, 0.8661], ["In", 0.3302, 0.8829, 0.6785], ["Nb", 0.3775, 0.535, 0.933], ["O", 0.8292, 0.1552, 0.9642], ["O", 0.4734, 0.349, 0.6938], ["O", 0.1398, 0.9968, 0.9094], ["O", 0.1718, 0.3486, 0.643], ["Nb", 0.1712, 0.6769, 0.9314], ["O", 0.1843, 0.8435, 0.6447], ["In", 0.3714, 0.5908, 0.8321], ["In", 0.5393, 0.9496, 0.8733], ["O", 0.502, 0.0098, 0.7737], ["Nb", 0.3179, 0.3127, 0.6736], ["O", 0.3351, 0.1687, 0.9616], ["In", 0.6947, 0.5125, 0.6767], ["In", 0.5113, 0.1684, 0.9361], ["O", 0.1991, 0.9299, 0.71], ["In", 0.0415, 0.8732, 0.8037], ["Nb", 0.8035, 0.0147, 0.9335], ["O", 0.6712, 0.8431, 0.6443], ["O", 0.6745, 0.0233, 0.9083], ["O", 0.9856, 0.6476, 0.915], ["O", 0.4998, 0.0081, 0.9629], ["O", 0.1595, 0.1842, 0.698], ["O", 0.8169, 0.7876, 0.8046], ["O", 0.671, 0.3397, 0.645], ["O", 0.9148, 0.9156, 0.7048], ["O", 0.7731, 0.6606, 0.8581], ["Nb", 0.7076, 0.5484, 0.8105], ["O", 0.2562, 0.9458, 0.7919], ["O", 0.5055, 0.0163, 0.6468], ["Nb", 0.6763, 0.7297, 0.8778], ["O", 0.1532, 0.8178, 0.963], ["O", 0.9998, 0.0019, 0.9634], ["O", 0.0038, 0.8479, 0.7546], ["O", 0.0112, 0.3654, 0.6978], ["O", 0.48, 0.0628, 0.715], ["Nb", 0.3434, 0.9952, 0.7476], ["O", 0.9752, 0.1391, 0.9156], ["O", 0.7032, 0.3718, 0.788], ["O", 0.172, 0.6605, 0.6927], ["O", 0.4932, 0.5186, 0.9647], ["O", 0.9241, 0.634, 0.8098], ["O", 0.2184, 0.6592, 0.8086], ["O", 0.6356, 0.6502, 0.6986], ["O", 0.3282, 0.666, 0.6439], ["O", 0.8275, 0.1638, 0.6439], ["O", 0.6769, 0.847, 0.7565], ["In", 0.8533, 0.0003, 0.6697], ["O", 0.4835, 0.79, 0.802], ["Nb", 0.3521, 0.865, 0.814], ["Nb", 0.2614, 0.0021, 0.878], ["Nb", 0.1393, 0.4953, 0.6719], ["O", 0.7105, 0.3423, 0.7061], ["O", 0.903, 0.3055, 0.8225], ["O", 0.2132, 0.5431, 0.9142], ["O", 0.9625, 0.5075, 0.7528], ["In", 0.6852, 0.1781, 0.8022], ["In", 0.7754, 0.741, 0.7338], ["O", 0.8507, 0.6031, 0.7143], ["O", 0.9984, 0.5102, 0.9625], ["O", 0.1899, 0.3508, 0.9632]]}, "structure_after_r2scan": {"lattice_angstrom": [[9.228, 5.328, 0.0], [-9.228, 5.328, 0.0], [0.0, 0.0, 45.108]], "sites_fractional": [["Si", 0.9989, 0.5003, 0.605], ["Si", 0.1684, 0.8342, 0.6095], ["Si", 0.0035, 0.0008, 0.6075], ["Si", 0.1673, 0.3338, 0.6062], ["Si", 0.3312, 0.6653, 0.6069], ["Si", 0.3328, 0.1679, 0.6071], ["Si", 0.4983, 0.4978, 0.6071], ["Si", 0.6691, 0.8349, 0.6068], ["Si", 0.4999, 0.0012, 0.609], ["Si", 0.6682, 0.334, 0.6077], ["Si", 0.8332, 0.6661, 0.6089], ["Si", 0.8342, 0.165, 0.6071], ["C", 0.1669, 0.6677, 0.5934], ["C", 0.3345, 0.0013, 0.5946], ["C", 0.168, 0.1682, 0.5931], ["C", 0.3335, 0.5002, 0.5931], ["C", 0.4995, 0.834, 0.5946], ["C", 0.5013, 0.3333, 0.5938], ["C", 0.6656, 0.6659, 0.5941], ["C", 0.8351, 0.9998, 0.5933], ["C", 0.6667, 0.1661, 0.5944], ["C", 0.8325, 0.4999, 0.5934], ["C", 0.0011, 0.8325, 0.5945], ["C", 0.9999, 0.3323, 0.5932], ["Si", 0.1668, 0.6673, 0.5516], ["Si", 0.3335, 0.0002, 0.5523], ["Si", 0.1669, 0.1669, 0.5515], ["Si", 0.3334, 0.5001, 0.5514], ["Si", 0.4997, 0.8336, 0.552], ["Si", 0.5003, 0.3333, 0.5518], ["Si", 0.6666, 0.6665, 0.552], ["Si", 0.8337, 0.9997, 0.5516], ["Si", 0.6662, 0.1663, 0.552], ["Si", 0.833, 0.5002, 0.5517], ["Si", 0.0002, 0.8328, 0.5524], ["Si", 0.9999, 0.3327, 0.5514], ["C", 0.1667, 0.5, 0.5379], ["C", 0.3333, 0.8333, 0.5379], ["C", 0.1667, 1.0, 0.5379], ["C", 0.3333, 0.3333, 0.5379], ["C", 0.5, 0.6667, 0.5379], ["C", 0.5, 0.1667, 0.5379], ["C", 0.6667, 0.5, 0.5379], ["C", 0.8333, 0.8333, 0.5379], ["C", 0.6667, 1.0, 0.5379], ["C", 0.8333, 0.3333, 0.5379], ["C", 0.0, 0.6667, 0.5379], ["C", 0.0, 0.1667, 0.5379], ["Si", 0.1667, 0.5, 0.4959], ["Si", 0.3333, 0.8333, 0.4959], ["Si", 0.1667, 1.0, 0.4959], ["Si", 0.3333, 0.3333, 0.4959], ["Si", 0.5, 0.6667, 0.4959], ["Si", 0.5, 0.1667, 0.4959], ["Si", 0.6667, 0.5, 0.4959], ["Si", 0.8333, 0.8333, 0.4959], ["Si", 0.6667, 1.0, 0.4959], ["Si", 0.8333, 0.3333, 0.4959], ["Si", 0.0, 0.6667, 0.4959], ["Si", 0.0, 0.1667, 0.4959], ["C", 0.1667, 0.6667, 0.4819], ["C", 0.3333, 0.0, 0.4819], ["C", 0.1667, 0.1667, 0.4819], ["C", 0.3333, 0.5, 0.4819], ["C", 0.5, 0.8333, 0.4819], ["C", 0.5, 0.3333, 0.4819], ["C", 0.6667, 0.6667, 0.4819], ["C", 0.8333, 0.0, 0.4819], ["C", 0.6667, 0.1667, 0.4819], ["C", 0.8333, 0.5, 0.4819], ["C", 0.0, 0.8333, 0.4819], ["C", 0.0, 0.3333, 0.4819], ["Si", 0.1667, 0.6667, 0.4401], ["Si", 0.3333, 0.0, 0.4401], ["Si", 0.1667, 0.1667, 0.4401], ["Si", 0.3333, 0.5, 0.4401], ["Si", 0.5, 0.8333, 0.4401], ["Si", 0.5, 0.3333, 0.4401], ["Si", 0.6667, 0.6667, 0.4401], ["Si", 0.8333, 0.0, 0.4401], ["Si", 0.6667, 0.1667, 0.4401], ["Si", 0.8333, 0.5, 0.4401], ["Si", 0.0, 0.8333, 0.4401], ["Si", 0.0, 0.3333, 0.4401], ["C", 1.0, 0.5, 0.4262], ["C", 0.1667, 0.8333, 0.4262], ["C", 0.0, 0.0, 0.4262], ["C", 0.1667, 0.3333, 0.4262], ["C", 0.3333, 0.6667, 0.4262], ["C", 0.3333, 0.1667, 0.4262], ["C", 0.5, 0.5, 0.4262], ["C", 0.6667, 0.8333, 0.4262], ["C", 0.5, 1.0, 0.4262], ["C", 0.6667, 0.3333, 0.4262], ["C", 0.8333, 0.6667, 0.4262], ["C", 0.8333, 0.1667, 0.4262], ["Si", 1.0, 0.5, 0.3842], ["Si", 0.1667, 0.8333, 0.3842], ["Si", 0.0, 0.0, 0.3842], ["Si", 0.1667, 0.3333, 0.3842], ["Si", 0.3333, 0.6667, 0.3842], ["Si", 0.3333, 0.1667, 0.3842], ["Si", 0.5, 0.5, 0.3842], ["Si", 0.6667, 0.8333, 0.3842], ["Si", 0.5, 1.0, 0.3842], ["Si", 0.6667, 0.3333, 0.3842], ["Si", 0.8333, 0.6667, 0.3842], ["Si", 0.8333, 0.1667, 0.3842], ["C", 0.1667, 0.6667, 0.3703], ["C", 0.3333, 0.0, 0.3703], ["C", 0.1667, 0.1667, 0.3703], ["C", 0.3333, 0.5, 0.3703], ["C", 0.5, 0.8333, 0.3703], ["C", 0.5, 0.3333, 0.3703], ["C", 0.6667, 0.6667, 0.3703], ["C", 0.8333, 0.0, 0.3703], ["C", 0.6667, 0.1667, 0.3703], ["C", 0.8333, 0.5, 0.3703], ["C", 0.0, 0.8333, 0.3703], ["C", 0.0, 0.3333, 0.3703], ["H", 0.1667, 0.6667, 0.3465], ["H", 0.3333, 0.0, 0.3465], ["H", 0.1667, 0.1667, 0.3465], ["H", 0.3333, 0.5, 0.3465], ["H", 0.5, 0.8333, 0.3465], ["H", 0.5, 0.3333, 0.3465], ["H", 0.6667, 0.6667, 0.3465], ["H", 0.8333, 0.0, 0.3465], ["H", 0.6667, 0.1667, 0.3465], ["H", 0.8333, 0.5, 0.3465], ["H", 0.0, 0.8333, 0.3465], ["H", 0.0, 0.3333, 0.3465], ["Si", 0.9993, 0.5006, 0.9992], ["Si", 0.1646, 0.8315, 0.9998], ["Si", 0.9984, 0.0003, 0.0006], ["Si", 0.1701, 0.3376, 0.9995], ["Si", 0.3321, 0.6674, 0.0003], ["Si", 0.3334, 0.166, 0.9989], ["Si", 0.4992, 0.5032, 0.001], ["Si", 0.6705, 0.8377, 0.9994], ["Si", 0.4996, 0.9997, 0.999], ["Si", 0.6665, 0.331, 0.0019], ["Si", 0.8297, 0.6647, 0.0002], ["Si", 0.8326, 0.1667, 0.0009], ["C", 0.1657, 0.6666, 0.0139], ["C", 0.332, 0.9994, 0.0132], ["C", 0.1673, 0.1677, 0.0129], ["C", 0.3329, 0.5022, 0.0147], ["C", 0.5004, 0.8335, 0.013], ["C", 0.4989, 0.3337, 0.0135], ["C", 0.6668, 0.6687, 0.0139], ["C", 0.8348, 0.0018, 0.0148], ["C", 0.6655, 0.1648, 0.0147], ["C", 0.8331, 0.5, 0.014], ["C", 0.9982, 0.8328, 0.0134], ["C", 0.0011, 0.335, 0.0131], ["Si", 0.1664, 0.6665, 0.0557], ["Si", 0.3331, 0.9998, 0.0553], ["Si", 0.1669, 0.1669, 0.0553], ["Si", 0.333, 0.5005, 0.056], ["Si", 0.5002, 0.8334, 0.0553], ["Si", 0.4993, 0.3331, 0.0556], ["Si", 0.6667, 0.6673, 0.0557], ["Si", 0.8335, 0.0002, 0.056], ["Si", 0.6662, 0.1657, 0.056], ["Si", 0.8336, 0.5001, 0.0558], ["Si", 0.9996, 0.8332, 0.0556], ["Si", 0.0004, 0.3339, 0.0554], ["C", 0.1667, 0.5, 0.0697], ["C", 0.3333, 0.8333, 0.0697], ["C", 0.1667, 1.0, 0.0697], ["C", 0.3333, 0.3333, 0.0697], ["C", 0.5, 0.6667, 0.0697], ["C", 0.5, 0.1667, 0.0697], ["C", 0.6667, 0.5, 0.0697], ["C", 0.8333, 0.8333, 0.0697], ["C", 0.6667, 1.0, 0.0697], ["C", 0.8333, 0.3333, 0.0697], ["C", 0.0, 0.6667, 0.0697], ["C", 0.0, 0.1667, 0.0697], ["Si", 0.1667, 0.5, 0.1116], ["Si", 0.3333, 0.8333, 0.1116], ["Si", 0.1667, 1.0, 0.1116], ["Si", 0.3333, 0.3333, 0.1116], ["Si", 0.5, 0.6667, 0.1116], ["Si", 0.5, 0.1667, 0.1116], ["Si", 0.6667, 0.5, 0.1116], ["Si", 0.8333, 0.8333, 0.1116], ["Si", 0.6667, 1.0, 0.1116], ["Si", 0.8333, 0.3333, 0.1116], ["Si", 0.0, 0.6667, 0.1116], ["Si", 0.0, 0.1667, 0.1116], ["C", 0.1667, 0.6667, 0.1256], ["C", 0.3333, 0.0, 0.1256], ["C", 0.1667, 0.1667, 0.1256], ["C", 0.3333, 0.5, 0.1256], ["C", 0.5, 0.8333, 0.1256], ["C", 0.5, 0.3333, 0.1256], ["C", 0.6667, 0.6667, 0.1256], ["C", 0.8333, 0.0, 0.1256], ["C", 0.6667, 0.1667, 0.1256], ["C", 0.8333, 0.5, 0.1256], ["C", 0.0, 0.8333, 0.1256], ["C", 0.0, 0.3333, 0.1256], ["Si", 0.1667, 0.6667, 0.1675], ["Si", 0.3333, 0.0, 0.1675], ["Si", 0.1667, 0.1667, 0.1675], ["Si", 0.3333, 0.5, 0.1675], ["Si", 0.5, 0.8333, 0.1675], ["Si", 0.5, 0.3333, 0.1675], ["Si", 0.6667, 0.6667, 0.1675], ["Si", 0.8333, 0.0, 0.1675], ["Si", 0.6667, 0.1667, 0.1675], ["Si", 0.8333, 0.5, 0.1675], ["Si", 0.0, 0.8333, 0.1675], ["Si", 0.0, 0.3333, 0.1675], ["C", 1.0, 0.5, 0.1813], ["C", 0.1667, 0.8333, 0.1813], ["C", 0.0, 0.0, 0.1813], ["C", 0.1667, 0.3333, 0.1813], ["C", 0.3333, 0.6667, 0.1813], ["C", 0.3333, 0.1667, 0.1813], ["C", 0.5, 0.5, 0.1813], ["C", 0.6667, 0.8333, 0.1813], ["C", 0.5, 1.0, 0.1813], ["C", 0.6667, 0.3333, 0.1813], ["C", 0.8333, 0.6667, 0.1813], ["C", 0.8333, 0.1667, 0.1813], ["Si", 1.0, 0.5, 0.2233], ["Si", 0.1667, 0.8333, 0.2233], ["Si", 0.0, 0.0, 0.2233], ["Si", 0.1667, 0.3333, 0.2233], ["Si", 0.3333, 0.6667, 0.2233], ["Si", 0.3333, 0.1667, 0.2233], ["Si", 0.5, 0.5, 0.2233], ["Si", 0.6667, 0.8333, 0.2233], ["Si", 0.5, 1.0, 0.2233], ["Si", 0.6667, 0.3333, 0.2233], ["Si", 0.8333, 0.6667, 0.2233], ["Si", 0.8333, 0.1667, 0.2233], ["C", 0.1667, 0.6667, 0.2373], ["C", 0.3333, 0.0, 0.2373], ["C", 0.1667, 0.1667, 0.2373], ["C", 0.3333, 0.5, 0.2373], ["C", 0.5, 0.8333, 0.2373], ["C", 0.5, 0.3333, 0.2373], ["C", 0.6667, 0.6667, 0.2373], ["C", 0.8333, 0.0, 0.2373], ["C", 0.6667, 0.1667, 0.2373], ["C", 0.8333, 0.5, 0.2373], ["C", 0.0, 0.8333, 0.2373], ["C", 0.0, 0.3333, 0.2373], ["H", 0.1667, 0.6667, 0.261], ["H", 0.3333, 0.0, 0.261], ["H", 0.1667, 0.1667, 0.261], ["H", 0.3333, 0.5, 0.261], ["H", 0.5, 0.8333, 0.261], ["H", 0.5, 0.3333, 0.261], ["H", 0.6667, 0.6667, 0.261], ["H", 0.8333, 0.0, 0.261], ["H", 0.6667, 0.1667, 0.261], ["H", 0.8333, 0.5, 0.261], ["H", 0.0, 0.8333, 0.261], ["H", 0.0, 0.3333, 0.261], ["O", 0.6155, 0.3932, 0.8357], ["O", 0.7603, 0.2012, 0.7515], ["O", 0.8147, 0.8497, 0.911], ["O", 0.7775, 0.0778, 0.7003], ["In", 0.1715, 0.1817, 0.9356], ["O", 0.8236, 0.6578, 0.9635], ["In", 0.0204, 0.4848, 0.7958], ["Nb", 0.6682, 0.8176, 0.8024], ["O", 0.4853, 0.4866, 0.644], ["O", 0.3073, 0.4809, 0.6921], ["O", 0.4797, 0.7931, 0.7018], ["In", 0.6817, 0.172, 0.6712], ["O", 0.0435, 0.0386, 0.8127], ["O", 0.0169, 0.0155, 0.643], ["O", 0.5184, 0.0223, 0.8297], ["Nb", 0.0365, 0.1988, 0.8009], ["In", 0.8003, 0.4799, 0.9366], ["O", 0.3167, 0.1664, 0.8646], ["O", 0.3718, 0.7819, 0.8608], ["Nb", 0.7493, 0.3927, 0.7423], ["O", 0.1876, 0.3315, 0.823], ["In", 0.3296, 0.6216, 0.7274], ["O", 0.5434, 0.57, 0.8014], ["O", 0.3183, 0.6585, 0.9634], ["O", 0.2477, 0.8193, 0.9077], ["O", 0.1066, 0.369, 0.7687], ["In", 0.9756, 0.8243, 0.9357], ["O", 0.6213, 0.3494, 0.9097], ["O", 0.25, 0.7338, 0.7496], ["O", 0.2702, 0.0915, 0.754], ["In", 0.4956, 0.3656, 0.8765], ["O", 0.6934, 0.8596, 0.9638], ["O", 0.6715, 0.8514, 0.85], ["O", 0.1801, 0.866, 0.8451], ["Nb", 0.088, 0.0165, 0.73], ["O", 0.8249, 0.6574, 0.6444], ["O", 0.78, 0.0155, 0.7979], ["O", 0.3296, 0.1821, 0.6437], ["O", 0.688, 0.5265, 0.7579], ["In", 0.5087, 0.6723, 0.6683], ["O", 0.0049, 0.4931, 0.6417], ["O", 0.6684, 0.3219, 0.9657], ["O", 0.5242, 0.669, 0.9135], ["O", 0.3442, 0.3623, 0.913], ["O", 0.0152, 0.1062, 0.7566], ["In", 0.6217, 0.9679, 0.7327], ["In", 0.9592, 0.2493, 0.7344], ["O", 0.4541, 0.0646, 0.8934], ["In", 0.0511, 0.6861, 0.7261], ["O", 0.4828, 0.548, 0.8629], ["In", 0.3277, 0.8783, 0.6778], ["Nb", 0.3709, 0.5265, 0.9345], ["O", 0.8306, 0.159, 0.9648], ["O", 0.4715, 0.3408, 0.6941], ["O", 0.1363, 0.9946, 0.9093], ["O", 0.1752, 0.3476, 0.6437], ["Nb", 0.1643, 0.669, 0.9332], ["O", 0.1803, 0.8352, 0.6451], ["In", 0.3609, 0.5408, 0.8279], ["In", 0.5657, 0.9698, 0.872], ["O", 0.5071, 0.9999, 0.7691], ["Nb", 0.3161, 0.2991, 0.6738], ["O", 0.3339, 0.1642, 0.9618], ["In", 0.6955, 0.5009, 0.6748], ["In", 0.5094, 0.1596, 0.9371], ["O", 0.1861, 0.9035, 0.7129], ["In", 0.0282, 0.8366, 0.8056], ["Nb", 0.8102, 0.021, 0.9351], ["O", 0.6722, 0.8414, 0.6436], ["O", 0.684, 0.0297, 0.9085], ["O", 0.9798, 0.6412, 0.9158], ["O", 0.4986, 0.0002, 0.9632], ["O", 0.165, 0.1688, 0.7001], ["O", 0.7977, 0.7466, 0.8086], ["O", 0.671, 0.3324, 0.6444], ["O", 0.9126, 0.9119, 0.7074], ["O", 0.7596, 0.6316, 0.872], ["Nb", 0.692, 0.5149, 0.805], ["O", 0.2378, 0.883, 0.7914], ["O", 0.504, 0.0059, 0.6465], ["Nb", 0.672, 0.7265, 0.8816], ["O", 0.1517, 0.8158, 0.9634], ["O", 0.9964, 0.0002, 0.9634], ["O", 0.9894, 0.8243, 0.7549], ["O", 0.0084, 0.3557, 0.6952], ["O", 0.4577, 0.0141, 0.7139], ["Nb", 0.3321, 0.9558, 0.7513], ["O", 0.9804, 0.144, 0.9164], ["O", 0.6718, 0.3317, 0.7839], ["O", 0.1809, 0.6494, 0.6935], ["O", 0.4912, 0.515, 0.965], ["O", 0.9114, 0.5968, 0.8061], ["O", 0.2093, 0.6161, 0.8175], ["O", 0.6371, 0.6391, 0.6963], ["O", 0.3238, 0.6549, 0.644], ["O", 0.8342, 0.1592, 0.6435], ["O", 0.6531, 0.81, 0.7566], ["In", 0.8559, 0.9879, 0.6691], ["O", 0.4704, 0.7646, 0.8057], ["Nb", 0.3317, 0.8249, 0.8241], ["Nb", 0.2573, 0.9866, 0.8802], ["Nb", 0.1319, 0.4838, 0.6684], ["O", 0.694, 0.3116, 0.7045], ["O", 0.905, 0.275, 0.8138], ["O", 0.2116, 0.5406, 0.915], ["O", 0.9507, 0.4849, 0.7504], ["In", 0.6818, 0.1519, 0.7994], ["In", 0.7651, 0.7214, 0.7332], ["O", 0.8422, 0.5794, 0.7119], ["O", 0.9978, 0.509, 0.9626], ["O", 0.1918, 0.3509, 0.9634]]}, "definitions": "The barrier for holes is the channel's valence edge less the insulator's, and that for electrons is the insulator's conduction edge less the channel's. By our own rule, the glass's valence edge passes over one filled level for every 20 anions, which in oxides usually puts it 0.2 to 0.7 eV under the highest, and with nitrogen can put it further. Its conduction edge passes over up to as many empty levels that are spread over fewer than ten atoms.", "run_times": ["r²SCAN and HSE06 on the channel's crystal (8 atoms): 8 s on 16 vCPUs (Intel Xeon).", "melt, quench and vibrations of the glass with PET-MAD, 6 runs (110 atoms): 2,254 to 3,776 s each on 4 vCPUs (AMD EPYC).", "r²SCAN relaxation of the glass in the DFT code, 6 runs (110 atoms): 242 to 1,041 s each on 16 vCPUs (Intel Xeon).", "levels of the glass in the DFT code, once with HSE06 and twice with dielectric-dependent PBE0, 6 runs (110 atoms): 307 to 687 s each on 16 vCPUs (AMD EPYC, Intel Xeon).", "melt and quench of the insulator on the channel with PET-MAD, 10 runs (279 atoms): 1,033 to 1,771 s each on 16 vCPUs (AMD EPYC, Intel Xeon).", "r²SCAN relaxation of the stack in the DFT code, 10 runs (375 atoms): 242 to 481 s each on 16 vCPUs (Intel Xeon)."]}